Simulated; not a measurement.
{"formula": "SbSe2", "space_group": "Cm", "property": "band gap under pressure", "method": {"name": "r²SCAN+rVV10, from cells of slightly less and more volume with the shape and atoms relaxed, at 0 K", "program": "dft", "known_error": "In our tests of r²SCAN on nine mostly stiff crystals without moments, the gap's dE/d ln V was on average 1.0 eV from the measured one and its dE/dP 7 meV per GPa, though a soft crystal's error per GPa can be many times that."}, "notes": ["The slopes leave out spin–orbit coupling, which can change them.", "The remaining notes are on the crystal's structure and ground state.", "Without spin–orbit coupling, a narrow gap in r²SCAN+rVV10 of a compound of Sb, Te, Hg or Tl can be too wide as well as too narrow."], "caution": "Some of these results are doubtful; see the notes after them.", "structure": {"cell": {"a": 10.598, "b": 4.176, "c": 7.743, "beta": 102.33}, "sites": [["Sb", "2a", 0, 0, 0], ["Sb", "2a", 0.2221, 0, 0.6346], ["Se", "2a", 0.2415, 0, 0.9942], ["Se", "2a", 0.474, 0, 0.729], ["Se", "2a", 0.5344, 0, 0.2668], ["Se", "2a", 0.7574, 0, 0.3988]], "relaxed_in": "r²SCAN+rVV10", "starting_structure": "a calculated one from the Alexandria database"}, "values": {"gap_slope_with_pressure_meV_per_GPa": -31.6, "gap_slope_with_log_volume_eV": 0.87, "least_direct_gap_slope_with_log_volume_eV": 0.87, "hydrostatic_bulk_modulus_GPa": 27.4}, "ground_state": {"method": "r²SCAN+rVV10", "program": "dft", "energy_above_hull_meV_per_atom": 87, "band_gap_eV": 0.6, "band_gap_with_spin_orbit_eV": 0.58, "magnetic_order": "none"}, "notes_on_the_results": {"notes": ["With 2% less and more volume (steps of 0.02 in ln V), and the shape and atoms relaxed, the pressure changes by +0.58 and −0.52 GPa, which is a bulk modulus of 27.4 GPa. Each 1% of volume changes a by 0.44%, b by 0.32% and c by 0.29%, and the angles too.", "The r²SCAN+rVV10 gap changes by −15 meV when squeezed and by +20 meV when stretched, so dE/d ln V is 0.87 eV and dE/dP is −31.6 meV per GPa.", "The gap stays direct, so the least direct gap has nearly the same slope.", "Its elastic constants didn't settle whether the structure is mechanically stable, and these results are for it with its symmetry kept.", "A slope of under 1 eV in the volume is within the method's error, so even its sign is unsure.", "The remaining notes are on the crystal's structure and ground state.", "The crystal lies 87 meV per atom above another structure of this formula, one built by analogy with a form of BiSe₂, in space group C2/m, whose strongest bonds, judged by their lengths, form layers."]}, "run_times": {"this_property": ["r²SCAN+rVV10 relaxation in a fixed cell, 7 runs (6 atoms, 240 k-points): from 9 s (1 step) to 28 s (6 steps) on 16 vCPUs, summing to 2.0 min.", "r²SCAN+rVV10 single point with band energies, 3 runs (6 atoms, 162 k-points): from 14 s (bands at 52 k-points) to 24 s (bands at 64 k-points) on 4 vCPUs, summing to 60 s.", "Together these used 37 vCPU-minutes."]}}